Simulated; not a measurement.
{"formula": "C10H12Br10S8", "space_group": "P-1", "property": "spin–orbit splittings at the band edges", "method": {"name": "r²SCAN with spin–orbit coupling", "program": "dft", "known_error": "In our tests on 11 semiconductors with no atom heavier than tellurium, r²SCAN's split-off energies were typically 5% under the measured ones (in Carrier and Wei, arXiv:cond-mat/0403409), while its gaps are usually too narrow, and its spin splittings have had only one test against measurement (Sakano et al., arXiv:1205.3005)."}, "notes": ["The bands, and so the gap, were made self-consistent with spin–orbit coupling, with no atom moved.", "The crystal has an inversion, which with time reversal keeps every level twofold, so no band's spins are split.", "Coordinates of k are in the reciprocal axes of the conventional cell."], "caution": "The crystal's structure or ground state is in some doubt; see the notes after the results.", "structure": {"cell": {"a": 6.44, "b": 7.022, "c": 17.206, "alpha": 82.95, "beta": 80.71, "gamma": 69.42}, "sites": [["C", "2i", 0.0996, 0.2459, 0.4609], ["C", "2i", 0.262, 0.9015, 0.7267], ["C", "2i", 0.2744, 0.3725, 0.0782], ["C", "2i", 0.3237, 0.2768, 0.3132], ["C", "2i", 0.356, 0.2951, 0.2314], ["H", "2i", 0.065, 0.704, 0.5043], ["H", "2i", 0.1533, 0.0825, 0.4539], ["H", "2i", 0.1427, 0.4416, 0.0406], ["H", "2i", 0.2178, 0.2823, 0.4902], ["H", "2i", 0.4014, 0.445, 0.0625], ["H", "2i", 0.3437, 0.2087, 0.0719], ["S", "2i", 0.0638, 0.3871, 0.3661], ["S", "2i", 0.1385, 0.4252, 0.1771], ["S", "2i", 0.372, 0.8117, 0.8115], ["S", "2i", 0.4384, 0.8486, 0.643], ["Br", "2i", 0.0347, 0.9368, 0.2746], ["Br", "2i", 0.152, 0.9202, 0.0379], ["Br", "2i", 0.4166, 0.2697, 0.8833], ["Br", "2i", 0.4531, 0.3129, 0.731], ["Br", "2i", 0.4952, 0.6459, 0.4186]], "relaxed_in": "r²SCAN+rVV10", "starting_structure": "a measured one from the Crystallography Open Database"}, "values": {"r²SCAN_gap_without_the_coupling_eV": 1.34, "r²SCAN_gap_with_the_coupling_eV": 1.35, "valence_top_at": "zone-boundary point k = (0, 0.5, 0.5)", "conduction_bottom_at": "near k = (0.23, 0.02, 0.29)", "valence_spin_splitting_meV": 0, "valence_spin_splitting_coefficient_α_eV_Å": 0, "conduction_spin_splitting_meV": 0, "conduction_spin_splitting_coefficient_α_eV_Å": 0}, "ground_state": {"method": "r²SCAN+rVV10", "program": "dft", "energy_above_hull_meV_per_atom": 146, "magnetic_order": "none"}, "notes_on_the_results": {"notes": ["Without the coupling, neither edge is a threefold level that lies clear of the other bands, so no split-off energy is given.", "The remaining notes are on the crystal's structure and ground state.", "In our tests on crystals of molecules, so narrow a gap in r²SCAN+rVV10 was typically 25 to 40% narrower than HSE06's, which may itself be too narrow."]}, "run_times": {"this_property": ["r²SCAN single point, 2 runs (40 atoms): 9 s (16 k-points) and 23 s (60 k-points) on 16 vCPUs (AMD EPYC).", "r²SCAN single point with band energies, 2 runs (40 atoms, 16 k-points): 18 s (bands at 69 k-points) and 19 s (bands at 75 k-points) on 16 vCPUs (AMD EPYC).", "r²SCAN+SOC single point with band energies (40 atoms, 16 k-points, with a search for the band edges): 30 min on 16 vCPUs (AMD EPYC).", "Together these used 8.4 vCPU-hours."]}}